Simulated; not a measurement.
{"film": "amorphous In–Ga–Zn oxide (In:Ga:Zn = 10:1:1)", "defect": "an oxygen vacancy", "method": "Plane-wave PAW DFT in VASP 6.6.1, with the potentials In_d, Ga_d_GW, Zn, O and H, at 450 eV, in a periodic amorphous cell of about 72 metal atoms, made self-consistent at the one k-point (¼, ¼, ¼). Each run begins with a rough one in PBEsol, which in a charged cell gives a BRMIX warning, as it starts from neutral atoms. Every run is a single point at a structure that r²SCAN relaxed in our DFT code, in a cell that a learned potential had quenched. A defect's structure is a minimum from a search about one site. It needn't be the lowest there, nor its charge the stable one. The cell has one defect for about 100 O, and a uniform background cancels any charge. Its O are matched to the perfect film's by the least movement, which also names any vacant site, and a distance from the defect is from the nearest of that site and its H. r²SCAN and LAK are meta-GGAs, and HSE06 is a screened hybrid. A quadrupole coupling, as NMR sees it, is C_Q = eQV_zz/h, where V_zz is the largest principal value in size of the electric field gradient at the nucleus, with the atoms at rest and no spin. η is that tensor's asymmetry, from 0 to 1, and near 1 the sign of C_Q means little. Q is 2.85783 for ²H, −25.58 for ¹⁷O, 772 for ¹¹⁵In, 107 for ⁷¹Ga and 122 for ⁶⁷Zn, in mb (Pyykkö, Mol. Phys. 116, 1328, 2018), the last good to 8%. The cores are frozen, so their polarisation is left out. The atoms described are any H, any hydroxyl's O, the nearest metal to any H on metal and, where electrons are trapped, the nearby metal or pair of metals whose spheres gain most s electrons in r²SCAN. Beside an H, those must also match the metals that hold the electrons in our DFT code. If that leaves no O or no metal, the most changed one is added, which is that within 4 Å whose 1s level the defect moves most, up or down. In, Ga and Zn count as bonded to O within 2.65, 2.35 and 2.5 Å, and to H within 2.45, 2.2 and 2.25, and H to O within 1.3.", "film's_making": "The film is modelled by 7 cubic, periodic and stoichiometric cells of 177 atoms, with no surface and no hydrogen of their own. A learned potential cooled each from a melt, at 30 K/ps from 1,900 to 700 K, at no pressure. Most compositions were cooled more slowly, but those like this one then tend to crystallise. 1 more of this film's cells was dropped for beginning to crystallise. r²SCAN relaxed the cells to zero pressure, though a cube keeps a shear stress of about 1 GPa, and aged them: it put a vacancy (neutral, and +2) or a proton at each O, or a hydride beside each metal atom, relaxed, undid that and relaxed again, and kept any form that was over 0.04 eV lower with no O–O or metal–metal bond. A wider search can still find lower ones. A sputtered or ALD film isn't made so, and its structure may differ.", "known_errors": "Against PySCF's r²SCAN with all electrons in 11 small molecules, the gradients at In, Ga and Zn were on average 10 to 12% too small with the usual potentials, and 2 to 4% with semicore ones, which free the next s and p shells. With either they were about 4% too small at O, and 3% too large at H. In four cells of amorphous InGaZnO₄, semicore potentials raised In's by 10%, Ga's by 9% and Zn's by 4%. No value here is corrected for that. In five defects' cells with the usual potentials, a cutoff of 600 eV or four k-points moved an element's in r²SCAN by under 1% on average. No larger cell was tried, and no second code has repeated a film.", "lab_check": "Against seven measured couplings of Zn, Ga and O in crystalline oxides and hydroxides, r²SCAN's median miss was 20%, which misses our bar of 15%, LAK's 20% and HSE06's 18%. r²SCAN's were 20 to 26% too small at three Ga, 43% at the one Zn, and up to 17% too large at three O. With semicore potentials, which we tried afterwards, its median miss was 18%. We found none at In or H, or in a film.", "series": "Quadrupole couplings: oxygen vacancies in amorphous In–Ga–Zn oxide (In:Ga:Zn = 10:1:1)", "cell": {"name": "cell 3, site 87", "atoms_with_no_defect": "In60 Ga6 Zn6 O105", "side_Å": 13.24, "film's_density_g/cm³": 6.57}, "charge": "+2", "metals_about_the_vacant_site_in_the_perfect_film": "In3Zn", "atoms_within_4_Å_of_the_defect_or_described_below,_by_their_numbers_in_this_cell,_xyz_in_Å": "the vacant site: 0.00 0.00 0.00; O 101: -0.09 1.31 -0.76; Zn 68: 1.77 0.77 -0.81; In 38: -1.52 1.20 1.12; O 160: -0.09 -1.82 -1.33; In 46: 0.79 -2.08 0.53; In 24: -1.29 -0.10 -1.91; O 138: -2.53 -0.20 -0.10; O 131: 2.60 -1.00 -0.16; O 155: 1.49 -0.99 2.20; O 132: 0.19 2.18 2.02; O 114: -1.22 -0.11 2.77; Ga 65: -0.60 3.22 -1.05; O 126: 2.99 1.84 0.27; O 169: -2.34 2.62 -0.29; In 3: 0.70 0.63 3.43; O 147: -0.56 -3.06 1.80; O 163: 2.53 0.74 -2.54; O 103: -0.01 -0.21 -3.76; In 17: 3.44 -0.06 1.61; In 15: 0.99 -2.11 -3.11; In 47: -2.06 -1.94 2.75", "nuclei": [{"nucleus": "¹⁷O of atom 101", "is": "the most changed O within 4 Å", "neighbours_(and_how_many_O_each_metal_has)": "Zn at 1.94 Å (4 O), Ga at 1.99 Å (5 O), In at 2.19 Å (6 O), In at 2.37 Å (6 O)", "from_the_defect_Å": 1.52, "in_the_perfect_film": "Ga at 1.90 Å (5 O), Zn at 2.07 Å (5 O), In at 2.20 Å (6 O), In at 2.27 Å (7 O)", "moved_from_there_Å": 1.28, "in_the_perfect_film_in_r²SCAN": {"C_Q_MHz": -3.05, "η": 0.43}, "C_Q_MHz": {"r²SCAN": -2.08, "LAK": -2.02, "HSE06": -2.1}, "η": {"r²SCAN": 0.83, "LAK": 0.77, "HSE06": 0.84}}, {"nucleus": "¹¹⁵In of atom 46", "is": "the most changed metal within 4 Å", "neighbours": "O at 2.07, 2.09, 2.12, 2.18 and 2.22 Å; nearest metal Zn at 3.30 Å", "from_the_defect_Å": 2.28, "in_the_perfect_film": "O at 2.13, 2.14, 2.18, 2.18, 2.21 and 2.28 Å; nearest metal Zn at 3.20 Å", "moved_from_there_Å": 0.16, "in_the_perfect_film_in_r²SCAN": {"C_Q_MHz": 83, "η": 0.41}, "C_Q_MHz": {"r²SCAN": 253, "LAK": 251, "HSE06": 268}, "η": {"r²SCAN": 0.51, "LAK": 0.5, "HSE06": 0.51}}], "other_atoms_within_4_Å": {"columns": "the atom (and its neighbours), its distance from the defect in Å, C_Q in MHz in the perfect film in r²SCAN, the same here in r²SCAN, LAK and HSE06, and η here in r²SCAN", "rows": ["Zn 68 (4 O, was 5 O) 2.09 17.3 17.6 18.0 18.1 0.38", "In 38 (6 O) 2.24 142 226 224 238 0.42", "O 160 (In3, was In4) 2.26 2.22 3.82 3.49 4.08 0.65", "In 24 (6 O, was 7 O) 2.31 -119 112 110 118 0.79", "O 138 (In4) 2.54 2.23 3.41 3.16 3.60 0.72", "O 131 (In3Zn) 2.78 4.00 3.36 3.22 3.46 0.38", "O 155 (In3Zn) 2.84 1.79 1.52 1.36 1.66 0.59", "O 132 (In4) 2.98 -1.92 -1.91 -1.76 -2.03 0.17", "O 114 (In3) 3.03 5.40 5.62 5.26 5.89 0.54", "Ga 65 (5 O) 3.44 -9.1 -6.0 -5.9 -6.1 0.57", "O 126 (In3Zn) 3.52 3.15 3.28 3.08 3.40 0.69", "O 169 (In3Ga) 3.52 -3.06 -2.66 -2.62 -2.68 0.38", "In 3 (6 O) 3.56 -132 132 130 139 0.86", "O 147 (In3) 3.59 4.84 4.78 4.47 5.02 0.48", "O 163 (In2Zn) 3.66 3.61 4.98 4.57 5.25 0.71", "O 103 (In3Ga) 3.76 0.57 -1.34 -1.24 -1.43 0.44", "In 17 (6 O) 3.80 254 214 213 225 0.61", "In 15 (5 O) 3.89 -335 -315 -312 -334 0.63", "In 47 (4 O) 3.94 294 -305 -302 -324 0.80"]}, "run_times": ["r²SCAN ground state, with core levels and field gradients, in VASP, 2 runs (176 to 177 atoms): 605 to 698 s each on 16 vCPUs (AMD EPYC, Intel Xeon).", "LAK ground state, with core levels and field gradients, in VASP (176 atoms): 567 s on 16 vCPUs (AMD EPYC).", "HSE06 ground state, with core levels and field gradients, in VASP (176 atoms): 3,730 s on 16 vCPUs (Intel Xeon)."]}